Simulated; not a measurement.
{"material": "amorphous SiO₂/largely crystalline HfO₂ with an oxide layer of 75% La and 25% Ga", "family": "dipole layers between amorphous silica and largely crystalline hafnia", "design": {"dopant": "La", "codopant": "Ga", "share": 25}, "added_cations_1e14_per_cm2": {"Ga": 1.81, "La": 5.44}, "method": "Learned potentials made this structure. NEP89 quenched the two films, and PET-MAD relaxed them, and then, with every mass set to 25 u, melted the middle of the stack at 5000 K, held it at 3200 K for 4.5 ps, cooled it to 1400 K in 9 ps and then to 100 K, and relaxed it. r²SCAN at 500 eV (PAW, Γ point, dipole correction) then relaxed it for up to 12 steps, towards 0.12 eV/Å. Atoms tagged 0 stayed where the potentials put them, and those tagged 2 moved as one body. The undoped stacks' and crystalline oxides' values were calculated beforehand in the DFT code, with the same PAW files. A threshold shift is the vacuum step of a blank, which is the same stack with a layer of HfO₂, less this stack's.", "check_against_measurements": "This method missed its check: for six elements, differences between mean shifts were 0.32 V off, where 0.25 was allowed and predicting no change gives 0.44. That supports a large change's direction, and not its size. The other quantities are unchecked. No measured shift was compared for Ga.", "limits": "There is no silicon channel, gate metal or fixed charge, and the layer was put at the interface by hand. The potentials have no explicit long-range electrostatics. PET-MAD's energies favour large dipoles more than r²SCAN's do, so it probably exaggerates differences between layers. The slab's free faces can set its gap. The melt's height is fixed by an assumed volume for each oxide, which the added thickness mostly repeats.", "note": "This is one small glass. Its step scatters from glass to glass by 0.6 to 1.2 V, depending on the layer, so only the mean of many is a prediction. A state's shares are as the DFT code divides it among the atoms, and another division would give other shares.", "zero_of_the_shifts": "The blank only adds HfO₂ to HfO₂, which should shift nothing, yet its vacuum step lies 0.26 ± 0.05 V from that of the stack with no layer, for an unknown cause. So the zero of these shifts is unsure by about that much, and those from the blank were mostly more negative than the measured ones.", "threshold_shift_of_all_cells_V": {"mean": -0.557, "standard_error": 0.062, "cells": 128, "mean_from_the_stack_with_no_layer": -0.292}, "r2SCAN": {"vacuum_step_hafnia_less_silica_eV": -1.314, "slab_gap_eV": 4.326, "highest_filled_state_shares": {"O": 0.94, "Si": 0.0, "Hf": 0.03, "La": 0.02, "Ga": 0.0}, "lowest_empty_state_shares": {"O": 0.38, "Si": 0.0, "Hf": 0.55, "La": 0.06, "Ga": 0.0}, "threshold_shift_V": 0.038, "largest_force_left_eV_per_angstrom": 0.595, "dopants": {"Ga": {"effective_coordination_number": 3.56, "oxygen_bond_angstrom": 1.832, "share_of_its_oxygens_on_Si": 0.57, "share_of_its_oxygens_on_Hf": 0.43}, "La": {"effective_coordination_number": 5.04, "oxygen_bond_angstrom": 2.383, "share_of_its_oxygens_on_Si": 0.36, "share_of_its_oxygens_on_Hf": 0.68}}, "Si_O_Si_bridges": 42, "oxygens_on_one_Si": 12, "O_O_bonds": 0}, "structure_from_the_learned_potentials": {"cell_angstrom": [10.5, 10.5, 29.0], "elements": "O O O O O O Si O Si Si Si O O O O O Si Si Si O O O O O O Si Si Si O O O Si O O O O Si O O O O Si O O O O Si Si O O Si Si O O Si O O O O O Si Si Si Si O O O Si O O O Si O O Hf O O Hf Hf Hf O O O Hf O O O O Hf O O O Hf O O Hf O O O O Hf O Hf O O Hf O O O O O O Hf Hf Hf O Hf Hf O O O Hf Hf O Hf O O O Hf O Hf O O O O O O O O Hf Hf O O Hf O O La O O O O La Ga O O La O O La La Ga O La O", "tags": "01000110010010111010110110011101111010000110111101110000110000011010101022221112112112212212212122211122122221112211111112221112121121212122221111111111111111111111", "positions_angstrom": [[2.609, 7.785, 8.081], [7.13, 5.066, 11.468], [5.663, 5.964, 8.298], [4.306, 8.141, 6.132], [8.296, 1.01, 5.969], [7.963, 8.202, 11.876], [4.483, 10.419, 13.855], [8.242, 5.737, 7.293], [5.286, 4.387, 8.232], [9.554, 1.078, 12.338], [10.488, 8.053, 6.246], [6.395, 3.799, 7.222], [4.415, 5.117, 11.223], [2.153, 3.563, 5.512], [5.628, 3.666, 9.609], [1.147, 9.795, 9.344], [2.947, 4.426, 11.053], [8.825, 5.439, 5.806], [1.281, 8.238, 8.898], [3.838, 4.085, 7.57], [4.879, 1.034, 10.138], [2.037, 5.436, 11.983], [0.274, 1.742, 5.802], [5.647, 2.879, 11.988], [5.528, 7.834, 11.02], [6.728, 1.001, 6.299], [0.624, 3.317, 6.047], [4.798, 7.783, 12.466], [7.709, 7.162, 9.56], [9.8, 0.72, 10.737], [6.477, 1.127, 7.927], [5.784, 0.196, 9.08], [3.139, 2.847, 11.404], [6.883, 9.769, 9.884], [4.091, 0.838, 12.615], [6.797, 8.0, 7.317], [0.85, 3.588, 9.189], [1.538, 8.068, 5.729], [9.853, 0.628, 7.997], [2.889, 5.972, 6.057], [6.051, 10.086, 5.876], [1.826, 7.078, 11.76], [1.125, 1.987, 9.421], [4.785, 4.361, 5.153], [3.199, 7.876, 12.121], [2.214, 4.405, 9.621], [4.461, 1.889, 11.468], [0.208, 0.654, 9.396], [9.567, 6.902, 5.508], [10.137, 4.232, 10.001], [7.012, 8.295, 10.562], [8.943, 3.608, 13.928], [9.976, 4.324, 5.477], [4.895, 9.647, 8.197], [7.15, 6.618, 8.11], [6.222, 2.207, 5.316], [0.568, 7.37, 12.689], [1.279, 7.32, 10.239], [7.487, 4.775, 5.043], [0.604, 3.731, 7.601], [3.409, 4.463, 6.036], [5.507, 8.925, 6.879], [6.265, 3.812, 5.602], [5.831, 4.26, 11.119], [5.148, 6.686, 13.536], [0.049, 7.833, 7.898], [7.398, 3.776, 14.328], [2.859, 7.511, 6.497], [9.603, 5.088, 13.628], [9.984, 9.557, 5.898], [5.483, 9.218, 13.246], [9.77, 0.587, 6.39], [8.777, 3.406, 21.942], [1.784, 8.657, 21.949], [7.028, 10.071, 22.428], [3.528, 1.011, 23.957], [0.007, 4.396, 20.198], [3.81, 1.7, 16.36], [1.996, 3.704, 19.886], [5.279, 2.158, 23.53], [5.123, 2.003, 17.861], [2.946, 6.42, 15.978], [3.533, 8.702, 23.908], [9.608, 9.122, 16.288], [3.823, 3.678, 15.748], [1.781, 5.935, 22.14], [7.03, 6.262, 23.952], [8.105, 0.465, 12.743], [7.029, 4.821, 22.426], [1.78, 3.408, 21.945], [9.342, 2.695, 12.604], [5.283, 3.404, 21.944], [3.529, 10.07, 22.431], [1.868, 1.614, 15.434], [8.779, 8.655, 21.946], [6.306, 5.985, 18.581], [0.031, 6.262, 23.954], [5.278, 0.684, 22.142], [7.03, 1.012, 23.952], [1.979, 8.477, 18.32], [10.318, 5.853, 18.218], [10.417, 7.259, 19.664], [8.779, 2.159, 23.527], [3.531, 3.453, 23.902], [3.607, 4.664, 20.425], [1.782, 7.406, 23.532], [1.78, 0.685, 22.141], [0.029, 1.013, 23.954], [3.532, 6.26, 23.953], [5.108, 0.727, 15.119], [8.403, 5.18, 18.402], [3.509, 9.509, 20.302], [0.03, 10.072, 22.43], [3.53, 4.821, 22.426], [8.928, 8.671, 19.86], [3.07, 0.104, 17.265], [5.121, 3.114, 19.686], [2.918, 4.833, 17.096], [6.752, 4.642, 20.241], [9.963, 7.13, 16.755], [0.812, 4.724, 16.682], [5.28, 7.407, 23.528], [1.78, 2.158, 23.53], [0.029, 8.703, 23.905], [5.488, 8.869, 19.799], [4.355, 7.215, 19.172], [7.143, 9.988, 20.295], [8.78, 0.682, 22.14], [2.387, 7.519, 19.858], [5.278, 8.656, 21.943], [0.3, 2.407, 16.644], [7.058, 7.493, 19.664], [5.28, 5.933, 22.137], [2.035, 2.876, 17.946], [7.027, 8.704, 23.902], [5.586, 9.582, 17.973], [7.03, 3.455, 23.904], [9.54, 2.575, 18.321], [0.027, 3.454, 23.901], [0.03, 4.822, 22.427], [8.78, 7.407, 23.531], [8.781, 5.934, 22.14], [10.413, 9.993, 20.309], [8.558, 3.575, 19.74], [9.661, 2.939, 15.209], [0.291, 0.464, 13.178], [7.197, 0.772, 17.869], [3.333, 2.131, 20.036], [8.17, 9.035, 14.977], [0.817, 8.899, 15.251], [4.786, 4.576, 18.229], [5.728, 5.052, 14.947], [1.412, 0.016, 14.531], [1.926, 5.653, 18.849], [10.231, 0.491, 16.722], [1.871, 0.314, 19.142], [3.156, 9.694, 14.413], [6.054, 6.518, 16.728], [9.3, 5.765, 11.367], [3.87, 8.522, 16.684], [7.676, 9.339, 13.295], [8.598, 9.316, 18.033], [0.734, 6.459, 14.823], [7.031, 2.227, 19.627]]}, "structure_after_r2SCAN": {"cell_angstrom": [10.5, 10.5, 29.0], "elements": "O O O O O O Si O Si Si Si O O O O O Si Si Si O O O O O O Si Si Si O O O Si O O O O Si O O O O Si O O O O Si Si O O Si Si O O Si O O O O O Si Si Si Si O O O Si O O O Si O O Hf O O Hf Hf Hf O O O Hf O O O O Hf O O O Hf O O Hf O O O O Hf O Hf O O Hf O O O O O O Hf Hf Hf O Hf Hf O O O Hf Hf O Hf O O O Hf O Hf O O O O O O O O Hf Hf O O Hf O O La O O O O La Ga O O La O O La La Ga O La O", "tags": "01000110010010111010110110011101111010000110111101110000110000011010101022221112112112212212212122211122122221112211111112221112121121212122221111111111111111111111", "positions_angstrom": [[2.609, 7.785, 8.081], [7.021, 5.006, 11.514], [5.663, 5.964, 8.298], [4.306, 8.141, 6.132], [8.296, 1.01, 5.969], [7.896, 8.049, 11.909], [4.414, 10.196, 13.899], [8.242, 5.737, 7.293], [5.286, 4.387, 8.232], [9.409, 0.763, 12.279], [10.488, 8.053, 6.246], [6.395, 3.799, 7.222], [4.338, 5.0, 11.177], [2.153, 3.563, 5.512], [5.643, 3.611, 9.576], [1.145, 9.74, 9.365], [2.883, 4.282, 11.053], [8.825, 5.439, 5.806], [1.275, 8.184, 8.914], [3.838, 4.085, 7.57], [4.886, 0.961, 10.184], [1.982, 5.273, 12.009], [0.274, 1.742, 5.802], [5.581, 2.829, 11.986], [5.467, 7.733, 11.002], [6.728, 1.001, 6.299], [0.624, 3.317, 6.047], [4.701, 7.626, 12.434], [7.692, 7.112, 9.575], [9.683, 0.508, 10.678], [6.477, 1.127, 7.927], [5.797, 0.168, 9.088], [3.086, 2.712, 11.454], [6.858, 9.693, 9.899], [4.149, 0.772, 12.738], [6.797, 8.0, 7.317], [0.779, 3.519, 9.19], [1.538, 8.068, 5.729], [9.853, 0.628, 7.997], [2.889, 5.972, 6.057], [6.051, 10.086, 5.876], [1.734, 6.918, 11.746], [1.035, 1.928, 9.481], [4.785, 4.361, 5.153], [3.103, 7.739, 12.068], [2.164, 4.284, 9.628], [4.431, 1.774, 11.523], [0.168, 0.566, 9.403], [9.567, 6.902, 5.508], [10.062, 4.174, 9.985], [6.961, 8.218, 10.588], [8.753, 3.18, 13.915], [9.976, 4.324, 5.477], [4.895, 9.647, 8.197], [7.15, 6.618, 8.11], [6.222, 2.207, 5.316], [0.438, 7.112, 12.66], [1.232, 7.21, 10.218], [7.487, 4.775, 5.043], [0.604, 3.731, 7.601], [3.409, 4.463, 6.036], [5.507, 8.925, 6.879], [6.265, 3.812, 5.602], [5.768, 4.182, 11.085], [4.978, 6.507, 13.494], [0.049, 7.833, 7.898], [7.198, 3.338, 14.2], [2.859, 7.511, 6.497], [9.434, 4.664, 13.648], [9.984, 9.557, 5.898], [5.396, 9.022, 13.253], [9.77, 0.587, 6.39], [8.288, 2.627, 21.817], [1.295, 7.878, 21.824], [6.538, 9.291, 22.302], [3.038, 0.232, 23.831], [-0.432, 3.904, 20.269], [3.434, 1.34, 16.385], [1.469, 3.053, 19.727], [4.79, 1.379, 23.405], [4.732, 1.308, 17.899], [2.667, 5.925, 15.888], [3.043, 7.923, 23.782], [9.57, 8.652, 16.346], [3.67, 3.3, 15.722], [1.291, 5.156, 22.014], [6.541, 5.482, 23.826], [7.924, 0.244, 12.685], [6.54, 4.041, 22.3], [1.29, 2.628, 21.819], [9.312, 2.362, 12.593], [4.793, 2.625, 21.818], [3.039, 9.291, 22.305], [1.611, 1.236, 15.248], [8.29, 7.876, 21.82], [6.257, 5.067, 18.306], [-0.459, 5.482, 23.828], [4.788, -0.096, 22.016], [6.54, 0.233, 23.826], [1.232, 8.04, 18.146], [9.969, 5.176, 17.989], [9.856, 6.579, 19.459], [8.289, 1.379, 23.402], [3.041, 2.674, 23.776], [3.111, 3.921, 20.27], [1.292, 6.627, 23.406], [1.29, -0.094, 22.016], [-0.461, 0.234, 23.829], [3.042, 5.48, 23.827], [4.972, 0.349, 15.278], [8.138, 4.233, 18.14], [2.974, 8.806, 20.171], [-0.46, 9.293, 22.304], [3.04, 4.041, 22.3], [8.388, 7.99, 19.729], [2.614, -0.273, 17.183], [4.729, 2.393, 19.62], [2.831, 4.438, 17.154], [6.489, 3.838, 20.156], [9.696, 6.566, 16.59], [0.59, 4.186, 16.479], [4.791, 6.628, 23.402], [1.29, 1.379, 23.404], [-0.461, 7.924, 23.78], [4.889, 7.981, 19.64], [3.511, 6.596, 18.882], [6.571, 9.139, 20.159], [8.29, -0.097, 22.014], [1.672, 7.014, 19.694], [4.788, 7.876, 21.817], [0.177, 1.982, 16.526], [6.55, 6.698, 19.38], [4.791, 5.153, 22.012], [2.04, 2.489, 17.668], [6.537, 7.924, 23.776], [5.022, 8.789, 17.838], [6.54, 2.675, 23.778], [10.056, 2.118, 18.599], [-0.463, 2.675, 23.775], [-0.46, 4.043, 22.301], [8.291, 6.628, 23.405], [8.291, 5.155, 22.014], [9.917, 9.243, 20.213], [8.305, 2.781, 19.688], [9.325, 2.41, 15.232], [0.068, -0.02, 13.09], [6.581, -0.114, 17.542], [2.821, 1.462, 19.89], [8.134, 8.88, 15.038], [0.805, 8.481, 15.269], [4.578, 3.906, 18.257], [5.415, 4.564, 14.563], [1.229, -0.4, 14.407], [1.401, 5.044, 18.747], [10.151, 0.023, 16.842], [1.278, -0.196, 19.05], [3.022, 9.478, 14.286], [5.85, 5.611, 16.524], [9.209, 5.62, 11.429], [3.136, 8.137, 16.525], [7.603, 9.144, 13.361], [8.272, 8.747, 17.908], [0.579, 5.919, 14.734], [6.856, 1.494, 19.269]]}, "run_times": ["melt and quench of 2 cells with the learned potential PET-MAD, 64 runs (164 atoms): 2,234 to 7,259 s each on 4 vCPUs (AMD EPYC, Intel Xeon).", "r²SCAN relaxation, 128 runs (164 atoms): 120 to 1,363 s each on 16 vCPUs (AMD EPYC, Intel Xeon).", "HSE06 single point, 4 runs (164 atoms): 431 to 812 s each on 16 vCPUs (AMD EPYC, Intel Xeon)."]}